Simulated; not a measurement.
{"formula": "BaZnPb", "space_group": "P6_3/mmc", "property": "orbital make-up of the electronic states", "method": {"name": "r²SCAN, with Löwdin's projections of the states", "program": "our DFT code", "known_error": "In our tests on 61 crystals, our DFT code and VASP agreed within 0.05 eV on a centre and 1 point on a share nine times in ten, but another choice of orbitals often changes a share by 10 to 60% of itself, and typically moves a centre by 0.1 eV, or by 0.3 for an early metal's d and 0.7 for a metal's p."}, "notes": ["Our DFT code projects the states on free atoms' orbitals, made orthogonal by Löwdin's method, and our own script averages over energy, so counts and shares are approximate.", "A shell's centre is the mean energy of the middle 80% of its filled states, over all its element's atoms, and its marks are the means around their 10% and 90% points. Its count includes its share of the bonds, so a formally empty shell has one too.", "In our tests against measurement (in arXiv:1505.05245 and arXiv:2007.11150), r²SCAN put the d states of Zn and Cd 1.6 to 3.2 eV too high.", "Energies are from the Fermi level, and states are counted down to −17 eV. A shell may have gaps between its marks, so its centre is a mean and needn't be a level. Weight in a distant band can pull a mark far out, and the centre too.", "Densities of states are of both spins, and are converged to about 5%, except beside narrow peaks and in dips. Those at the Fermi level are averaged over about 0.1 eV, so beside a steep edge they take in its tail.", "The rest of the states lies in shells that aren't named, such as most elements' outer s, or in no orbital, as between the atoms. Most metals' empty p shells aren't projected on, so their neighbours' counts and shares take in part of that weight.", "The empty d shell of Ba is projected on for the shares, and not for the counts.", "The d shell of Ba is wide enough to take in part of the neighbours' states, so its weight at the Fermi level can be too high.", "These states are calculated without spin–orbit coupling, which would split Ba 5p and Pb 6p."], "structure": {"cell": {"a": 4.804, "c": 9.911}, "sites": [["Ba", "2a", 0, 0, 0], ["Zn", "2c", "1/3", "2/3", 0.25], ["Pb", "2d", "1/3", "2/3", 0.75]], "relaxed_in": "r²SCAN", "starting_structure": "a measured one from the Crystallography Open Database"}, "values": {"filled_shells": {"Ba 5p": {"electrons_per_atom": 6.0, "centre_eV": -14.18, "lower_mark_eV": -14.3, "upper_mark_eV": -14.1}, "Zn 3d": {"electrons_per_atom": 10.0, "centre_eV": -7.56, "lower_mark_eV": -7.7, "upper_mark_eV": -7.3}, "Pb 6s": {"electrons_per_atom": 1.8, "centre_eV": -8.71, "lower_mark_eV": -9.4, "upper_mark_eV": -5.2}, "Pb 6p": {"electrons_per_atom": 4.2, "centre_eV": -1.77, "lower_mark_eV": -4.7, "upper_mark_eV": -0.7}}, "states_at_the_fermi_level_per_eV_per_atom": 0.13, "mean_states_per_eV_per_atom_in_ranges_from_the_fermi_level": {"−1.5 to 0 eV": 0.59, "−0.3 to 0 eV": 0.074, "0 to 0.3 eV": 0.33, "0 to 1.5 eV": 0.49}, "shares_at_the_fermi_level_percent": {"Ba 5d": 58, "Pb 6p": 21, "Pb 6s": 1, "the rest": 19}, "states_at_the_fermi_level_per_eV_per_atom_of_its_element": {"Ba 5d": 0.23, "Zn 3d": 0.002, "Pb 6s": 0.005, "Pb 6p": 0.086}}, "ground_state": {"method": "r²SCAN", "program": "our DFT code", "energy_above_hull_meV_per_atom": 19, "magnetic_order": "none"}, "notes_on_the_results": {"notes": ["Within 1.5 eV of the Fermi level the density of states, per eV and atom and averaged over about 0.1 eV, is highest (1.60) at −0.80 eV. It stays above half of that from −1.08 to −0.68 eV. Within 1.5 eV of the Fermi level it is lowest (0.066) at −0.15 eV.", "The remaining notes are on the crystal's structure and ground state.", "Spin–orbit coupling takes the ground state's density of states at the Fermi level from 0.13 to 0.16 per eV per atom."]}, "run_times": {"this_property": ["Our DFT code, r²SCAN single point with density of states, 2 runs (6 atoms, 324 k-points, 1,792-point k-mesh for the density of states): 29 to 40 s each on 4 vCPUs (AMD EPYC).", "Of these, the runs added for the analysis of the shells (methods run: r²SCAN) used 1.9 vCPU-minutes.", "Of these, the runs added for the analysis of the Fermi level (methods run: r²SCAN) used 2.7 vCPU-minutes.", "A calculation may also rest on runs that weren't added for it."]}}